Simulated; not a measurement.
{"formula": "CeTe3", "space_group": "Cmcm", "property": "a calculation that gave no result", "of": "relaxed structure and ground state", "method": {"name": "HSEsol", "program": "dft", "in_general": "The crystal is relaxed with density functional theory in a plane-wave PAW code, using HSEsol, a hybrid of PBEsol with a quarter of exact exchange at short range, with spin. DFT starts from a learned potential's guess (PET-MAD or PET-OMat) where that lies near the starting structure, and from the starting structure too where the guess goes far. A few collinear magnetic orders are tried wherever a moment survives, and the relaxation keeps the starting symmetry unless such an order lowers it. All this is at 0 K, for perfectly ordered crystals, without zero-point energy, spin–orbit coupling, a Hubbard U or long-range dispersion forces. Here r²SCAN relaxes each crystal first and searches its magnetic orders. HSEsol then relaxes it again on a coarser k-mesh, and its energy is corrected to the usual mesh by the change that r²SCAN shows between the two. In HSE06, where we tested it, that leaves an error of about 2 meV per atom in an insulator, and up to 20 in a metal. Where both functionals give a crystal no moments and a gap of over 0.15 eV, and r²SCAN shows that the coarser mesh displaces its structure, that is corrected in the same way."}, "notes": ["Its times may leave out other runs that it had begun."], "structure": {"relaxed_in": null, "starting_structure": "a calculated one from the Materials Project", "before_relaxation": {"space_group": "Cmcm", "cell": {"a": 4.391, "b": 26.255, "c": 4.393}, "sites": [["Ce", "4c", 0, 0.1689, 0.25], ["Te", "4c", 0, 0.2951, 0.25], ["Te", "4c", 0, 0.5741, 0.25], ["Te", "4c", 0, 0.9261, 0.25]]}}, "notes_on_the_results": {"notes": ["The electrons did not reach self-consistency."]}, "run_times": {"this_calculation": ["r²SCAN single point, 6 runs (8 atoms): from 63 s (48 k-points, spin-polarised) to 5.5 min (120 k-points, spin-polarised, light settings) on 4 vCPUs, summing to 19 min.", "r²SCAN single point, 9 runs (16 atoms, spin-polarised, light settings): from 24 s (60 k-points) to 6.4 min (100 k-points) on 16 vCPUs, summing to 19 min.", "r²SCAN relaxation, 4 runs (spin-polarised): from 1.7 min (8 atoms, 144 k-points, 10 steps) to 37 min (16 atoms, 168 k-points, 4 steps) on 16 vCPUs, summing to 49 min.", "r²SCAN relaxation, 4 runs (16 atoms, spin-polarised): from 27 min (96 k-points, 6 steps) to 90 min (168 k-points, 4 steps) on 32 vCPUs, summing to 4.0 h.", "r²SCAN relaxation, with its SCF unconverged, 4 runs (16 atoms, spin-polarised): from 2.9 min (96 k-points) to 8.2 min (168 k-points) on 16 vCPUs (AMD EPYC), summing to 22 min.", "r²SCAN+U single point, 9 runs (8 atoms): from 26 s (120 k-points, light settings) to 76 s (200 k-points, spin-polarised, light settings) on 4 vCPUs (AMD EPYC), summing to 7.4 min.", "r²SCAN+U single point, 8 runs (spin-polarised): from 21 s (16 atoms, 60 k-points, light settings) to 2.0 min (8 atoms, 495 k-points) on 16 vCPUs, summing to 7.8 min.", "r²SCAN+U search for the lowest filling of the orbitals, 2 runs (8 atoms, 20 k-points, spin-polarised, light settings): 23 to 68 s each on 4 vCPUs (AMD EPYC).", "HSEsol single point, 4 runs (16 atoms, 18 k-points, spin-polarised): 14 to 61 min each on 32 vCPUs, summing to 2.1 h.", "PBEsol+U single point, 4 runs (16 atoms, 9 k-points, spin-polarised): 34 s to 2.6 min each on 4 vCPUs (AMD EPYC), summing to 5.1 min.", "PBEsol+U single point (16 atoms, 9 k-points, spin-polarised): 8.4 min on 16 vCPUs (Intel Xeon).", "PBEsol+U search for the lowest filling of the orbitals, 2 runs (16 atoms, 9 k-points, spin-polarised, light settings): 1.7 to 1.9 min each on 4 vCPUs (AMD EPYC).", "HSEsol relaxation, with its SCF unconverged, 2 runs (16 atoms, 18 k-points, spin-polarised): 4.1 to 7.5 min each on 32 vCPUs (Intel Xeon).", "Together these used 229 vCPU-hours."]}}